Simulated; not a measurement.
{"material": "amorphous SiO₂/largely crystalline HfO₂ with an oxide layer of 50% Tb and 50% Zr", "family": "dipole layers between amorphous silica and largely crystalline hafnia", "design": {"dopant": "Zr", "codopant": "Tb", "share": 50}, "added_cations_1e14_per_cm2": {"Tb": 3.63, "Zr": 3.63}, "method": "Learned potentials made this structure. NEP89 quenched the two films, and PET-MAD relaxed them, and then, with every mass set to 25 u, melted the middle of the stack at 5000 K, held it at 3200 K for 4.5 ps, cooled it to 1400 K in 9 ps and then to 100 K, and relaxed it. r²SCAN in our DFT code at 500 eV (PAW, Γ point, dipole correction) then relaxed it for up to 12 steps, towards 0.12 eV/Å. Atoms tagged 0 stayed where the potentials put them, and those tagged 2 moved as one body. The undoped stacks' and crystalline oxides' values were calculated beforehand in our DFT code, with the same PAW files. A threshold shift is the vacuum step of a blank, which is the same stack with a layer of HfO₂, less this stack's. The learned potential is poor for open 4f shells, so it melted Y in place of Tb, and only the DFT relaxation tells the two apart. There Tb is trivalent, with its 4f electrons held in the core, so their levels are left out of the gap.", "check_against_measurements": "This method missed its check: for six elements, differences between mean shifts were 0.32 V off, where 0.25 was allowed and predicting no change gives 0.44. That supports a large change's direction, and not its size. The other quantities are unchecked. No measured shift was compared for Tb. No measured shift was compared for Zr.", "limits": "There is no silicon channel, gate metal or fixed charge, and the layer was put at the interface by hand. The potentials have no explicit long-range electrostatics. PET-MAD's energies favour large dipoles more than r²SCAN's do, so it probably exaggerates differences between layers. The slab's free faces can set its gap. The melt's height is fixed by an assumed volume for each oxide, which the added thickness mostly repeats.", "note": "This is one small glass. Its step scatters from glass to glass by 0.6 to 1.2 V, depending on the layer, so only the mean of many is a prediction. A state's shares are as our DFT code divides it among the atoms, and another division would give other shares.", "caution": "Some of these results are doubtful; see the notes after them.", "zero_of_the_shifts": "The blank only adds HfO₂ to HfO₂, which should shift nothing, yet its vacuum step lies 0.26 ± 0.05 V from that of the stack with no layer, for an unknown cause. So the zero of these shifts is unsure by about that much, and those from the blank were mostly more negative than the measured ones.", "threshold_shift_of_all_cells_V": {"mean": -0.348, "standard_error": 0.06, "cells": 125, "mean_from_the_stack_with_no_layer": -0.085}, "r2SCAN": {"vacuum_step_hafnia_less_silica_eV": -0.641, "slab_gap_eV": 4.197, "highest_filled_state_shares": {"O": 0.93, "Si": 0.0, "Hf": 0.04, "Zr": 0.02, "Tb": 0.01}, "lowest_empty_state_shares": {"O": 0.34, "Si": 0.01, "Hf": 0.06, "Zr": 0.52, "Tb": 0.07}, "threshold_shift_V": -0.413, "largest_force_left_eV_per_angstrom": 1.38, "dopants": {"Tb": {"effective_coordination_number": 5.75, "oxygen_bond_angstrom": 2.301, "share_of_its_oxygens_on_Si": 0.14, "share_of_its_oxygens_on_Hf": 0.71}, "Zr": {"effective_coordination_number": 5.41, "oxygen_bond_angstrom": 2.083, "share_of_its_oxygens_on_Si": 0.11, "share_of_its_oxygens_on_Hf": 0.67}}, "Si_O_Si_bridges": 46, "oxygens_on_one_Si": 4, "O_O_bonds": 0}, "structure_from_the_learned_potentials": {"cell_angstrom": [10.5, 10.5, 29.0], "elements": "O Si O O O Si Si Si Si O O Si O O Si O O Si O O O Si O O O O O Si Si Si O O O O O Si O Si O Si O O O Si Si O O O Si Si O O Si O Si O O O O O O Si O O Si O O O O O O Si Hf O O Hf O Hf O Hf O O Hf O Hf O O O O O Hf Hf Hf O O Hf O O O Hf O Hf O Hf O O O O Hf Hf Hf Hf O Hf O O O Hf O O O O O Hf O Hf O O O O Hf O O O O Hf O O O O O Hf O O O Zr O Tb O O Zr O O O O O Tb Zr Tb Tb O O O O O Zr", "tags": "0001011010000111101011011110001101000101110000011001111010000110010101112222112111222211111122212211222211112211122221122121221111122111212222111111111111111111111111", "positions_angstrom": [[9.705, 2.914, 5.212], [5.353, 4.503, 6.622], [2.316, 9.972, 5.736], [6.056, 3.723, 10.588], [0.91, 6.389, 7.552], [9.243, 6.038, 11.625], [5.494, 10.293, 11.503], [0.956, 6.766, 5.953], [2.741, 7.536, 13.29], [6.154, 0.969, 7.818], [7.594, 1.298, 5.65], [10.492, 2.656, 8.362], [0.578, 3.699, 7.266], [7.777, 8.563, 10.243], [5.127, 2.478, 11.106], [1.667, 7.359, 9.956], [2.333, 10.224, 10.072], [9.18, 1.547, 5.988], [5.326, 9.927, 9.926], [6.654, 5.392, 6.243], [0.323, 6.137, 11.91], [2.439, 10.099, 11.674], [1.204, 1.643, 8.74], [1.112, 0.368, 12.312], [9.943, 5.497, 15.313], [1.878, 2.294, 14.924], [8.78, 4.494, 11.843], [7.882, 5.614, 7.248], [3.874, 9.891, 6.273], [2.011, 6.292, 8.738], [8.333, 7.171, 12.469], [6.421, 6.26, 9.901], [5.508, 2.968, 6.105], [2.839, 6.2, 12.314], [10.183, 0.298, 5.638], [0.75, 9.684, 6.202], [4.953, 0.424, 5.57], [7.753, 7.133, 9.504], [9.308, 1.839, 7.587], [1.737, 6.179, 11.107], [10.243, 10.441, 10.113], [4.206, 2.788, 12.365], [0.666, 5.363, 5.13], [6.073, 1.426, 6.252], [3.725, 6.947, 6.435], [9.153, 5.271, 6.404], [5.13, 4.514, 8.243], [2.054, 5.067, 9.866], [9.86, 3.27, 11.524], [10.303, 4.247, 5.945], [4.221, 5.457, 5.978], [10.111, 3.276, 9.87], [1.046, 0.087, 9.149], [9.094, 9.694, 12.321], [6.296, 4.712, 9.363], [3.804, 10.355, 7.837], [0.452, 3.533, 12.718], [2.442, 7.147, 5.499], [4.506, 8.368, 6.198], [0.769, 9.697, 7.835], [0.193, 8.203, 5.736], [7.918, 8.681, 11.864], [6.438, 9.222, 12.313], [7.91, 7.113, 7.899], [4.909, 0.551, 8.787], [2.343, 8.604, 12.156], [7.689, 4.542, 8.47], [4.461, 1.839, 9.705], [3.37, 6.848, 8.031], [3.968, 0.001, 12.191], [9.077, 6.393, 10.066], [10.069, 0.326, 11.676], [0.929, 6.475, 23.432], [0.92, 2.473, 21.864], [0.928, 4.998, 22.048], [4.426, 1.221, 23.444], [9.664, 9.478, 20.213], [9.802, 2.981, 18.186], [2.678, 5.324, 23.864], [0.886, 0.258, 19.74], [7.932, 3.936, 18.246], [9.339, 1.756, 11.85], [6.176, 3.884, 22.338], [6.178, 0.073, 23.87], [0.925, 1.218, 23.444], [7.924, 10.251, 22.05], [0.929, 9.416, 18.259], [2.714, 4.085, 20.247], [2.719, 9.376, 20.175], [6.029, 5.763, 15.879], [7.963, 5.402, 19.727], [2.692, 2.782, 18.699], [7.927, 6.474, 23.434], [4.423, 7.722, 21.856], [0.926, 10.253, 22.042], [7.408, 10.42, 16.302], [2.675, 2.515, 23.818], [7.922, 2.474, 21.858], [2.666, 6.562, 20.046], [2.696, 8.031, 18.557], [6.179, 7.764, 23.812], [7.926, 1.222, 23.442], [4.428, 10.249, 22.055], [2.676, 3.882, 22.342], [6.141, 4.035, 20.173], [4.348, 9.427, 18.074], [6.149, 9.43, 20.172], [7.392, 1.366, 17.786], [6.176, 9.136, 22.34], [9.676, 9.139, 22.328], [6.1, 2.782, 18.548], [4.446, 5.53, 19.86], [10.094, 2.789, 16.197], [4.427, 6.469, 23.439], [2.67, 7.767, 23.809], [9.669, 2.518, 23.82], [7.922, 7.724, 21.849], [0.907, 5.497, 19.843], [4.367, 4.184, 18.234], [9.678, 5.329, 23.862], [4.426, 4.998, 22.049], [2.889, 10.434, 15.298], [9.677, 7.769, 23.799], [4.284, 9.161, 15.722], [4.423, 2.47, 21.859], [2.675, 9.135, 22.334], [6.155, 1.265, 11.615], [6.177, 1.387, 20.004], [9.702, 4.121, 20.161], [8.027, 6.696, 18.051], [7.885, 0.27, 19.747], [9.678, 0.074, 23.86], [6.177, 5.322, 23.862], [9.593, 1.397, 19.474], [1.154, 1.554, 18.025], [4.418, 0.2, 19.744], [2.672, 0.072, 23.863], [2.641, 1.327, 20.076], [7.926, 5.001, 22.047], [0.929, 7.723, 21.846], [6.174, 2.515, 23.813], [9.675, 3.886, 22.343], [6.235, 6.469, 20.01], [9.667, 6.603, 19.956], [4.063, 7.898, 14.15], [4.278, 5.088, 16.274], [1.013, 4.113, 18.328], [3.981, 1.772, 14.331], [2.174, 5.099, 15.602], [1.413, 7.504, 14.199], [0.948, 6.822, 15.948], [4.366, 1.661, 18.26], [2.73, 7.924, 16.53], [4.342, 6.726, 18.176], [8.032, 9.455, 18.208], [6.561, 8.516, 16.211], [0.78, 0.685, 15.931], [9.7, 8.092, 18.496], [6.184, 8.001, 18.435], [7.989, 6.649, 15.807], [9.151, 0.146, 15.561], [9.771, 7.939, 16.453], [5.612, 0.301, 15.335], [0.97, 6.817, 18.182], [4.597, 3.312, 15.715], [0.669, 3.849, 14.728]]}, "structure_after_r2SCAN": {"cell_angstrom": [10.5, 10.5, 29.0], "elements": "O Si O O O Si Si Si Si O O Si O O Si O O Si O O O Si O O O O O Si Si Si O O O O O Si O Si O Si O O O Si Si O O O Si Si O O Si O Si O O O O O O Si O O Si O O O O O O Si Hf O O Hf O Hf O Hf O O Hf O Hf O O O O O Hf Hf Hf O O Hf O O O Hf O Hf O Hf O O O O Hf Hf Hf Hf O Hf O O O Hf O O O O O Hf O Hf O O O O Hf O O O O Hf O O O O O Hf O O O Zr O Tb O O Zr O O O O O Tb Zr Tb Tb O O O O O Zr", "tags": "0001011010000111101011011110001101000101110000011001111010000110010101112222112111222211111122212211222211112211122221122121221111122111212222111111111111111111111111", "positions_angstrom": [[9.705, 2.914, 5.212], [5.353, 4.503, 6.622], [2.316, 9.972, 5.736], [6.149, 3.688, 10.56], [0.91, 6.389, 7.552], [9.237, 5.802, 11.622], [5.597, 10.296, 11.471], [0.956, 6.766, 5.953], [3.038, 7.356, 12.851], [6.154, 0.969, 7.818], [7.594, 1.298, 5.65], [10.492, 2.656, 8.362], [0.578, 3.699, 7.266], [7.849, 8.452, 10.262], [5.189, 2.477, 11.082], [1.559, 7.236, 9.994], [2.416, 10.279, 10.02], [9.18, 1.547, 5.988], [5.398, 9.936, 9.9], [6.654, 5.392, 6.243], [0.32, 5.875, 11.861], [2.652, 9.962, 11.576], [1.204, 1.643, 8.74], [1.26, -0.015, 12.354], [10.212, 5.2, 14.716], [2.414, 2.275, 15.394], [8.861, 4.252, 11.933], [7.882, 5.614, 7.248], [3.874, 9.891, 6.273], [2.011, 6.292, 8.738], [8.337, 6.972, 12.493], [6.394, 6.243, 9.895], [5.508, 2.968, 6.105], [2.926, 5.937, 12.044], [10.183, 0.298, 5.638], [0.75, 9.684, 6.202], [4.953, 0.424, 5.57], [7.76, 7.049, 9.502], [9.308, 1.839, 7.587], [1.69, 5.938, 11.016], [10.346, 10.32, 10.134], [4.249, 2.891, 12.285], [0.666, 5.363, 5.13], [6.073, 1.426, 6.252], [3.725, 6.947, 6.435], [9.153, 5.271, 6.404], [5.13, 4.514, 8.243], [2.013, 4.95, 9.705], [9.958, 3.055, 11.52], [10.303, 4.247, 5.945], [4.221, 5.457, 5.978], [10.066, 3.192, 9.872], [1.094, 0.084, 9.135], [9.228, 9.434, 12.29], [6.296, 4.699, 9.35], [3.804, 10.355, 7.837], [0.739, 3.264, 12.505], [2.442, 7.147, 5.499], [4.506, 8.368, 6.198], [0.769, 9.697, 7.835], [0.193, 8.203, 5.736], [7.97, 8.531, 11.871], [6.532, 9.205, 12.277], [7.91, 7.113, 7.899], [4.909, 0.551, 8.787], [3.056, 8.446, 11.67], [7.689, 4.542, 8.47], [4.496, 1.84, 9.703], [3.37, 6.848, 8.031], [4.082, 0.118, 12.135], [9.016, 6.203, 10.09], [10.204, 0.089, 11.714], [0.958, 5.941, 22.545], [0.95, 1.939, 20.977], [0.958, 4.464, 21.161], [4.456, 0.687, 22.557], [9.732, 8.987, 19.385], [9.657, 2.475, 17.412], [2.708, 4.79, 22.977], [0.907, -0.098, 18.986], [7.96, 3.716, 17.326], [9.502, 1.531, 11.904], [6.206, 3.35, 21.451], [6.208, -0.462, 22.984], [0.955, 0.684, 22.557], [7.954, 9.717, 21.163], [0.984, 9.123, 17.428], [2.643, 3.586, 19.338], [2.773, 8.973, 19.356], [6.183, 5.711, 15.333], [8.014, 5.019, 18.88], [2.63, 2.399, 17.598], [7.957, 5.94, 22.548], [4.453, 7.188, 20.97], [0.956, 9.719, 21.156], [7.692, 10.132, 15.586], [2.705, 1.98, 22.931], [7.952, 1.94, 20.971], [2.698, 6.103, 19.215], [2.745, 7.664, 17.818], [6.209, 7.23, 22.925], [7.956, 0.688, 22.555], [4.457, 9.715, 21.168], [2.706, 3.348, 21.455], [6.137, 3.579, 19.232], [4.478, 9.086, 17.286], [6.195, 9.022, 19.362], [7.77, 1.231, 16.918], [6.206, 8.602, 21.453], [9.706, 8.604, 21.441], [6.117, 2.509, 17.39], [4.473, 5.091, 19.055], [10.157, 2.358, 15.402], [4.457, 5.935, 22.552], [2.7, 7.233, 22.922], [9.699, 1.984, 22.933], [7.952, 7.19, 20.962], [0.964, 5.0, 18.946], [4.24, 3.888, 17.435], [9.708, 4.795, 22.975], [4.456, 4.464, 21.162], [3.132, 10.246, 14.609], [9.707, 7.235, 22.912], [4.502, 8.962, 15.157], [4.453, 1.936, 20.972], [2.705, 8.601, 21.447], [6.229, 1.28, 11.614], [6.217, 0.991, 18.901], [9.71, 3.63, 19.284], [8.161, 6.416, 17.248], [7.9, -0.084, 19.036], [9.708, -0.46, 22.973], [6.207, 4.788, 22.976], [9.593, 0.975, 18.868], [0.947, 1.182, 17.337], [4.471, -0.082, 18.88], [2.702, -0.462, 22.976], [2.686, 0.929, 19.072], [7.956, 4.467, 21.16], [0.959, 7.189, 20.959], [6.203, 1.981, 22.926], [9.705, 3.352, 21.456], [6.276, 6.032, 19.128], [9.745, 6.13, 19.131], [4.347, 7.492, 13.755], [4.517, 4.871, 15.587], [0.928, 3.768, 17.338], [4.318, 1.646, 14.168], [2.474, 5.035, 14.978], [1.598, 7.619, 13.545], [1.115, 6.679, 15.212], [4.372, 1.306, 17.288], [2.767, 7.832, 15.827], [4.372, 6.387, 17.353], [8.108, 9.187, 17.434], [6.739, 8.29, 15.401], [0.996, 0.176, 15.362], [9.775, 7.701, 17.737], [6.286, 7.618, 17.602], [8.163, 6.42, 14.965], [9.421, -0.216, 14.813], [9.888, 7.696, 15.659], [5.833, 0.107, 14.804], [1.038, 6.512, 17.395], [5.544, 3.037, 15.493], [0.947, 3.578, 14.525]]}, "notes_on_the_results": {"known_limit": "Where our DFT code holds a lanthanide's 4f shell in the core, it uses pslibrary's PAW files with an added f projector. That projector was set by agreement with VASP, so a repeat in VASP isn't wholly independent. "}, "run_times": ["melt and quench of 2 cells with the learned potential PET-MAD, 64 runs (166 atoms): 2,493 to 5,575 s each on 4 vCPUs (AMD EPYC, Intel Xeon).", "r²SCAN relaxation in our DFT code, 127 runs (166 atoms): 112 to 939 s each on 16 vCPUs (AMD EPYC, Intel Xeon).", "HSE06 single point in our DFT code, 4 runs (166 atoms): 434 to 899 s each on 16 vCPUs (AMD EPYC, Intel Xeon)."]}